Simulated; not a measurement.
{"formula": "La4Se3S", "space_group": "Cmmm", "property": "orbital make-up of the electronic states", "method": {"name": "r²SCAN+rVV10, with Löwdin's projections of the states", "program": "our DFT code", "known_error": "In our tests on 61 crystals, our DFT code and VASP agreed within 0.05 eV on a centre and 1 point on a share nine times in ten, but another choice of orbitals often changes a share by 10 to 60% of itself, and typically moves a centre by 0.1 eV, or by 0.3 for an early metal's d and 0.7 for a metal's p."}, "notes": ["Our DFT code projects the states on free atoms' orbitals, made orthogonal by Löwdin's method, and our own script averages over energy, so counts and shares are approximate.", "A shell's centre is the mean energy of the middle 80% of its filled states, over all its element's atoms, and its marks are the means around their 10% and 90% points. Its count includes its share of the bonds, so a formally empty shell has one too.", "Energies are from the Fermi level, and states are counted down to −12 eV, or −17 for La 5d, Se 4p and S 3p. A shell may have gaps between its marks, so its centre is a mean and needn't be a level. Weight in a distant band can pull a mark far out, and the centre too.", "Densities of states are of both spins, and are converged to about 5%, except beside narrow peaks and in dips. Those at the Fermi level are averaged over about 0.1 eV, so beside a steep edge they take in its tail.", "The rest of the states lies in shells that aren't named, such as most elements' outer s, or in no orbital, as between the atoms. Most metals' empty p shells aren't projected on, so their neighbours' counts and shares take in part of that weight.", "The d shell of La is wide enough to take in part of the neighbours' states, so its weight in the filled states and at the Fermi level can be too high.", "The f shell of La is empty in the free atom, so its count is mixed in from other states, and its weight in the filled states and at the Fermi level depends much on the projection.", "These states are calculated without spin–orbit coupling, which would split Se 4p."], "values": {"filled_shells": {"La 5d": {"electrons_per_atom": 2.1, "centre_eV": null, "lower_mark_eV": null, "upper_mark_eV": -0.3}, "La 4f": {"electrons_per_atom": 0.2, "centre_eV": -2.32, "lower_mark_eV": -4.8, "upper_mark_eV": -0.1}, "Se 4p": {"electrons_per_atom": 4.4, "centre_eV": -4.4, "lower_mark_eV": -5.3, "upper_mark_eV": -3.7}, "S 3p": {"electrons_per_atom": 4.4, "centre_eV": -4.76, "lower_mark_eV": -5.4, "upper_mark_eV": -3.9}}, "states_at_the_fermi_level_per_eV_per_atom": 0.54, "mean_states_per_eV_per_atom_in_ranges_from_the_fermi_level": {"−1.5 to 0 eV": 0.32, "−0.3 to 0 eV": 0.49, "0 to 0.3 eV": 0.57, "0 to 1.5 eV": 1.14}, "shares_at_the_fermi_level_percent": {"La 5d": 71, "La 4f": 18, "Se 4p": 4, "S 3p": 1, "the rest": 6}, "states_at_the_fermi_level_per_eV_per_atom_of_its_element": {"La 5d": 0.77, "La 4f": 0.19, "Se 4p": 0.061, "S 3p": 0.051}}, "structure": {"cell": {"a": 8.543, "b": 12.057, "c": 4.257}, "sites": [["La", "4g", 0.2364, 0, 0], ["La", "4j", 0, 0.2428, 0.5], ["Se", "2c", 0.5, 0, 0.5], ["Se", "4e", 0.25, 0.25, 0], ["S", "2d", 0, 0, 0.5]], "relaxed_in": "r²SCAN+rVV10", "starting_structure": "a calculated one from the Alexandria database"}, "ground_state": {"method": "r²SCAN+rVV10", "program": "our DFT code", "energy_above_hull_meV_per_atom": 3, "magnetic_order": "none"}, "notes_on_the_results": {"notes": ["Part of La 5d lies far down, among the s bands, which pull its lower mark down to −9.3 eV, and can pull its centre too, which comes out at −3.31 eV, so neither is given as a value.", "Within 1.5 eV of the Fermi level the density of states, per eV and atom and averaged over about 0.1 eV, is highest (4.57) at the upper end of that range. Within 1.5 eV of the Fermi level it is lowest (0.12) at the lower end of that range."]}, "run_times": {"this_property": ["Our DFT code, r²SCAN+rVV10 single point with density of states (8 atoms, 200 k-points, 1,600-point k-mesh for the density of states): 27 s on 16 vCPUs (AMD EPYC)."]}}